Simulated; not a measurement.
{"formula": "Sr3SbN", "space_group": "Pm-3m", "property": "lattice thermal conductivity", "of": {"temperature_K": 300}, "method": {"name": "the phonons' Boltzmann equation with three-phonon, four-phonon and isotope scattering, and wave-like tunnelling between branches, on forces from r²SCAN+rVV10", "program": "The DFT code, phono3py 4.13 and FourPhonon 1.3, with our own scripts for the force constants", "known_error": "In our test of r²SCAN near 300 K on 44 crystals that are bonded in three dimensions, it lay typically 13% above single crystals' measured values and 50% above polycrystals', and one in ten was off by a factor of 2."}, "notes": ["The crystal is taken as perfectly ordered, and any mixing of its elements on one kind of site, as in a solid solution, would usually lower the conductivity, and greatly if their masses differ widely.", "The conductivity is a mean over directions, for the perfect lattice as it is at 0 K, whether or not that survives to this temperature.", "The force constants were fitted to the forces in 74 randomly displaced supercells, with Born charges found by perturbation theory with r²SCAN.", "The strongest bonds set the cubic forces' share, which says little of a loosely held atom.", "The carriers' medians are weighted by the heat that each mode carries, and that of the free path needn't be the product of the other two. These medians follow whichever modes still carry the heat, so more scattering can raise them.", "Branches are counted from the lowest at each wavevector.", "The phonons' mesh has 2,197 wavevectors, and a listed mode's share of the heat is that of all its equivalent wavevectors together. The modes nearest Γ also stand for the longer waves that the mesh misses, so their shares, and those of the lowest frequencies, depend on the mesh.", "Tunnelling between branches is in the conductivity, and is left out of the shares of the heat and of the medians.", "The grains' walls are taken to scatter every phonon.", "Wavevectors q are in the reciprocal axes of the conventional cell.", "The values leave out spin–orbit coupling.", "The remaining notes are on the crystal's structure and ground state.", "Without spin–orbit coupling, a narrow gap in r²SCAN+rVV10 of a compound of Sb, Te, Hg or Tl can be too wide as well as too narrow."], "caution": "Some of these results are doubtful; see the notes after them.", "values": {"conductivity_W_per_m_K": 2.8, "isotopically_pure_conductivity_W_per_m_K": 2.8, "conductivity_in_100_nm_grains_W_per_m_K": 2.4, "frequency_below_which_heat_is_carried_in_100_nm_grains_cm-1": {"50%": 77, "90%": 310}, "percent_of_heat_by_the_lowest_three_branches_in_100_nm_grains": 51, "lattice_thermal_diffusivity_mm2_per_s": 1.9, "isochoric_heat_capacity_MJ_per_m3_K": 1.42, "heat_carriers": {"median_free_path_nm": 4.8, "median_speed_km_per_s": 2.1, "median_lifetime_ps": 3.3, "percent_of_heat_capacity_that_carries_half_the_heat": 9.5}, "frequency_below_which_heat_is_carried_cm-1": {"50%": 67, "90%": 307}, "percent_of_heat_by_frequency_cm-1": {"0 to 50": 35, "50 to 100": 31, "100 to 150": 14, "150 to 200": 5, "200 to 250": 1, "250 to 300": 2, "300 to 350": 8, "over 350": 5}, "percent_of_heat_by_branch": {"1": 16, "2": 20, "3": 21, "4": 2, "5": 1, "6": 1, "7 to 15": 38}, "modes_that_carry_the_most_heat": [{"branch": 3, "at": "q = (1/13, 1/13, 0)", "equivalent_wavevectors": 12, "frequency_cm-1": 32, "speed_km_per_s": 4.3, "lifetime_ps": 18, "percent_of_heat": 3.5}, {"branch": 1, "at": "q = (1/13, 0, 0)", "equivalent_wavevectors": 6, "frequency_cm-1": 14, "speed_km_per_s": 2.8, "lifetime_ps": 61, "percent_of_heat": 2.9}, {"branch": 2, "at": "q = (1/13, 0, 0)", "equivalent_wavevectors": 6, "frequency_cm-1": 14, "speed_km_per_s": 2.8, "lifetime_ps": 61, "percent_of_heat": 2.9}, {"branch": 1, "at": "q = (1/13, 1/13, 0)", "equivalent_wavevectors": 12, "frequency_cm-1": 20, "speed_km_per_s": 2.8, "lifetime_ps": 35, "percent_of_heat": 2.7}, {"branch": 3, "at": "q = (1/13, 0, 0)", "equivalent_wavevectors": 6, "frequency_cm-1": 23, "speed_km_per_s": 4.6, "lifetime_ps": 18, "percent_of_heat": 2.3}, {"branch": 1, "at": "q = (2/13, 1/13, 0)", "equivalent_wavevectors": 24, "frequency_cm-1": 31, "speed_km_per_s": 2.5, "lifetime_ps": 16, "percent_of_heat": 1.6}, {"branch": 3, "at": "q = (1/13, 1/13, 1/13)", "equivalent_wavevectors": 8, "frequency_cm-1": 39, "speed_km_per_s": 4.2, "lifetime_ps": 15, "percent_of_heat": 1.6}, {"branch": 3, "at": "q = (2/13, 1/13, 0)", "equivalent_wavevectors": 24, "frequency_cm-1": 49, "speed_km_per_s": 3.8, "lifetime_ps": 6.5, "percent_of_heat": 1.5}], "heat_capacity_weighted_anharmonic_linewidth_percent_of_frequency": 3.4, "cubic_forces_at_classical_thermal_displacements_percent_of_harmonic": 15, "four_phonon_percent_of_heat_carrying_phonons_scattering": 15, "tunnelling_percent_of_conductivity": 7}, "structure": {"cell": {"a": 5.162}, "sites": [["Sr", "3c", 0, 0.5, 0.5], ["Sb", "1a", 0, 0, 0], ["N", "1b", 0.5, 0.5, 0.5]], "relaxed_in": "r²SCAN+rVV10", "starting_structure": "a calculated one from the Materials Project"}, "ground_state": {"method": "r²SCAN+rVV10", "program": "dft", "energy_above_hull_meV_per_atom": 0, "magnetic_order": "none"}, "notes_on_the_results": {"notes": ["The conductivity would be 20% higher without four-phonon scattering, and 4% lower in the relaxation-time approximation.", "Our own correction for the longest sound waves, which phono3py's mesh samples poorly, gives 6% of the conductivity.", "Tunnelling isn't calculated again for the mean values without four-phonon scattering, with one isotope of each element and in grains, but is held at 0.20 W/(m K).", "By the fitted force constants, the lowest optical mode at Γ is 79 cm⁻¹, with 100% of its kinetic energy on Sr; and the lowest mode of the waves that double the cell, at M, is 27 cm⁻¹, with 100% of its kinetic energy on Sr. Under 40 cm⁻¹ the fit can be off by tens of cm⁻¹, and can hide a weak instability.", "A separate calculation of its harmonic spectrum, by frozen waves, found no imaginary mode at its own wavevectors.", "The remaining notes are on the crystal's structure and ground state.", "Learned potentials relaxed some other structures of this formula and put them higher, and DFT didn't calculate them, so one may still be lower."]}, "run_times": {"this_property": ["Drawing of randomly displaced supercells: 1 s on 4 vCPUs (Intel Xeon).", "r²SCAN+rVV10 single point, 62 runs: from 5 s (20 atoms, 18 k-points) to 20 s (30 atoms, 24 k-points) on 16 vCPUs (AMD EPYC), summing to 12 min.", "r²SCAN+rVV10 single point, 16 runs (20 atoms): from 9 s (2×2×2 k-mesh) to 20 s (16 k-points) on 4 vCPUs (AMD EPYC), summing to 4.1 min.", "r²SCAN DFPT permittivity and Born charges with their ground state (5 atoms, 7×7×7 k-mesh, 14×14×14 k-mesh for the density and further k-points of its own for the field's response): 36 s on 4 vCPUs (AMD EPYC).", "phono3py and FourPhonon, phonon Boltzmann transport with three-phonon scattering and randomly sampled four-phonon processes, after a fit of force constants to given forces (5 atoms, 2,197 three-phonon q-points): 75 s on 16 vCPUs (AMD EPYC).", "Together these used 3.8 vCPU-hours."]}}